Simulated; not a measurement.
{"formula": "Sb10Se3", "space_group": "R-3m", "property": "shifts of the vibrations at Γ with pressure", "method": {"name": "harmonic modes at Γ, from force constants by displacements in r²SCAN+rVV10, in cells with 2% less and more volume, with the shape and atoms relaxed", "program": "The DFT code, with our own scripts for the modes and their slopes", "known_error": "In our only test on a metal, Sb, the slope was nearly twice the measured one, while in 14 insulators without moments, half of 62 measured slopes, all under 10 cm⁻¹ per GPa, were met within 0.4."}, "notes": ["A Grüneisen parameter is −d ln ν/d ln V, and a slope is that times the frequency over the bulk modulus, both at zero pressure and 0 K.", "Under 50 cm⁻¹ neither a Grüneisen parameter nor a slope counts as a value, since a small error in the forces can change them much.", "In our tests, two codes' Grüneisen parameters differed by up to 0.15 for lines above 170 cm⁻¹, and mostly by up to 0.4 for those from 90 to 150, and none under 90 was compared. For a line near 90 cm⁻¹ that pressure softens fast, they were −5.9 and −4.4.", "In our tests on 20 non-magnetic metals in r²SCAN, 1.5 times the k-points along each axis changed the highest line's Grüneisen parameter by 3% or less in 18, and by 10 and 14% in the other two.", "The k-points can move a metal's low modes far: in our tests a denser mesh raised one by half in one metal, and made a large imaginary one real in another.", "The values leave out spin–orbit coupling."], "caution": "Some of these results are doubtful; see the notes after them.", "structure": {"cell": {"a": 4.228, "c": 74.199}, "sites": [["Sb", "6c", 0, 0, 0.0761], ["Sb", "6c", 0, 0, 0.1505], ["Sb", "6c", 0, 0, 0.2363], ["Sb", "6c", 0, 0, 0.3097], ["Sb", "6c", 0, 0, 0.4629], ["Se", "3a", 0, 0, 0], ["Se", "6c", 0, 0, 0.3766]], "relaxed_in": "r²SCAN+rVV10", "starting_structure": "a calculated one, made by putting other elements into a structure from the Materials Project or the Crystallography Open Database and relaxing it with the learned potential PET-OMat"}, "values": {"highest_mode_slope_cm-1_per_GPa": 0.3, "highest_mode_gruneisen_parameter": 0.06, "least_gruneisen_parameter_of_modes_from_50_cm-1": -0.7, "modes": [{"frequency_cm-1": 18, "symmetry": "Eu", "allowed_in": "infrared", "gruneisen_parameter": null, "slope_cm-1_per_GPa": null, "kinetic_energy_and_motion": "Sb 87%"}, {"frequency_cm-1": 27, "symmetry": "A2u", "allowed_in": "infrared", "gruneisen_parameter": null, "slope_cm-1_per_GPa": null, "kinetic_energy_and_motion": "Sb 70%, Se 30%"}, {"frequency_cm-1": 28, "symmetry": "Eg", "allowed_in": "Raman", "gruneisen_parameter": null, "slope_cm-1_per_GPa": null, "kinetic_energy_and_motion": "Sb 99%"}, {"frequency_cm-1": 30, "symmetry": "A1g", "allowed_in": "Raman", "gruneisen_parameter": null, "slope_cm-1_per_GPa": null, "kinetic_energy_and_motion": "Sb 99%"}, {"frequency_cm-1": 39, "symmetry": "Eu", "allowed_in": "infrared", "gruneisen_parameter": null, "slope_cm-1_per_GPa": null, "kinetic_energy_and_motion": "Sb 100%"}, {"frequency_cm-1": 47, "symmetry": "Eg", "allowed_in": "Raman", "gruneisen_parameter": null, "slope_cm-1_per_GPa": null, "kinetic_energy_and_motion": "Sb 92%"}, {"frequency_cm-1": 49, "symmetry": "A2u", "allowed_in": "infrared", "gruneisen_parameter": null, "slope_cm-1_per_GPa": null, "kinetic_energy_and_motion": "Sb 95%"}, {"frequency_cm-1": 50, "symmetry": "Eg", "allowed_in": "Raman", "gruneisen_parameter": null, "slope_cm-1_per_GPa": null, "kinetic_energy_and_motion": "Sb 91%"}, {"frequency_cm-1": 58, "symmetry": "A1g", "allowed_in": "Raman", "gruneisen_parameter": 6.7, "slope_cm-1_per_GPa": 11.7, "kinetic_energy_and_motion": "Sb 99%; stretches Sb–Sb"}, {"frequency_cm-1": 76, "symmetry": "Eu", "allowed_in": "infrared", "gruneisen_parameter": 5.0, "slope_cm-1_per_GPa": 11.7, "kinetic_energy_and_motion": "Se 71%, Sb 29%; stretches Sb–Se"}, {"frequency_cm-1": 79, "symmetry": "A1g", "allowed_in": "Raman", "gruneisen_parameter": 1.6, "slope_cm-1_per_GPa": 3.8, "kinetic_energy_and_motion": "Sb 53%, Se 47%"}, {"frequency_cm-1": 113, "symmetry": "Eg", "allowed_in": "Raman", "gruneisen_parameter": 0.8, "slope_cm-1_per_GPa": 2.6, "kinetic_energy_and_motion": "Se 81%, Sb 19%; stretches Sb–Se"}, {"frequency_cm-1": 131, "symmetry": "Eu", "allowed_in": "infrared", "gruneisen_parameter": 0.5, "slope_cm-1_per_GPa": 1.9, "kinetic_energy_and_motion": "Se 98%; stretches Sb–Se"}, {"frequency_cm-1": 138, "symmetry": "Eg", "allowed_in": "Raman", "gruneisen_parameter": -0.7, "slope_cm-1_per_GPa": -2.7, "kinetic_energy_and_motion": "Sb 99%; stretches Sb–Sb"}, {"frequency_cm-1": 148, "symmetry": "A2u", "allowed_in": "infrared", "gruneisen_parameter": 0.5, "slope_cm-1_per_GPa": 2.4, "kinetic_energy_and_motion": "Se 99%; stretches Sb–Se"}, {"frequency_cm-1": 149, "symmetry": "Eu", "allowed_in": "infrared", "gruneisen_parameter": -0.1, "slope_cm-1_per_GPa": -0.2, "kinetic_energy_and_motion": "Sb 99%; stretches Sb–Sb"}, {"frequency_cm-1": 156, "symmetry": "Eg", "allowed_in": "Raman", "gruneisen_parameter": 0.1, "slope_cm-1_per_GPa": 0.7, "kinetic_energy_and_motion": "Sb 100%; stretches Sb–Sb"}, {"frequency_cm-1": 158, "symmetry": "A2u", "allowed_in": "infrared", "gruneisen_parameter": 0.1, "slope_cm-1_per_GPa": 0.3, "kinetic_energy_and_motion": "Sb 51%, Se 49%; stretches Sb–Se"}, {"frequency_cm-1": 158, "symmetry": "Eu", "allowed_in": "infrared", "gruneisen_parameter": 0.1, "slope_cm-1_per_GPa": 0.7, "kinetic_energy_and_motion": "Sb 100%; stretches Sb–Sb"}, {"frequency_cm-1": 173, "symmetry": "A1g", "allowed_in": "Raman", "gruneisen_parameter": -0.53, "slope_cm-1_per_GPa": -2.8, "kinetic_energy_and_motion": "Sb 99%; stretches Sb–Sb"}, {"frequency_cm-1": 180, "symmetry": "A2u", "allowed_in": "infrared", "gruneisen_parameter": -0.08, "slope_cm-1_per_GPa": -0.4, "kinetic_energy_and_motion": "Sb 99%; stretches Sb–Sb"}, {"frequency_cm-1": 181, "symmetry": "A1g", "allowed_in": "Raman", "gruneisen_parameter": -0.1, "slope_cm-1_per_GPa": -0.5, "kinetic_energy_and_motion": "Sb 70%, Se 30%; stretches Sb–Se and Sb–Sb"}, {"frequency_cm-1": 183, "symmetry": "A2u", "allowed_in": "infrared", "gruneisen_parameter": -0.03, "slope_cm-1_per_GPa": -0.2, "kinetic_energy_and_motion": "Sb 99%; stretches Sb–Sb"}, {"frequency_cm-1": 184, "symmetry": "A1g", "allowed_in": "Raman", "gruneisen_parameter": 0.06, "slope_cm-1_per_GPa": 0.3, "kinetic_energy_and_motion": "Sb 80%, Se 20%"}], "bulk_modulus_GPa": 33, "percent_change_of_axes_for_1_percent_of_volume": {"a": 0.09, "c": 0.82}}, "ground_state": {"method": "r²SCAN+rVV10", "program": "dft", "energy_above_hull_meV_per_atom": 18, "magnetic_order": "none"}, "notes_on_the_results": {"notes": ["If it's really a metal, free electrons largely hide the infrared lines.", "The lowest frequency is too near zero to tell whether the crystal would distort, since for such a vibration a real one under 20 cm⁻¹ can't be told from an imaginary one.", "A separate calculation of its harmonic spectrum, by frozen waves, found no imaginary mode at its own wavevectors.", "The remaining notes are on the crystal's structure and ground state.", "The ground state's bands, in r²SCAN+rVV10, touch or overlap only slightly, and that functional can close a real gap."]}, "run_times": {"this_property": ["r²SCAN+rVV10 relaxation in a fixed cell, 5 runs (13 atoms, 289 k-points): from 20 s (5 steps) to 33 s (3 steps) on 16 vCPUs, summing to 2.1 min.", "r²SCAN+rVV10 finite-difference Γ-point phonons with their ground state, 3 runs (13 atoms, 289 k-points): 11 to 16 min each on 16 vCPUs, summing to 40 min.", "Together these used 11 vCPU-hours."]}}